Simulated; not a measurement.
{"formula": "Ra5AmO6", "space_group": "C2/m", "property": "magnetic ground state among collinear orders", "method": {"name": "r²SCAN", "program": "dft", "known_error": "On compounds of Ce, Yb and the actinides in our tests, it told rightly whether a magnet has a net moment or is an antiferromagnet in 29 of 41, and gave moments to 30 of 43 that have no magnetic order."}, "notes": ["The moments are spins alone, and a site's is that within a sphere whose radius is about 0.4 of its atom's shortest bond.", "The values with spin–orbit coupling rest on a further run, with no atom moved and the spins started along c. All the others leave it out.", "Nearly all the compounds of Am and Ra from which the hull is built are copies of like elements' compounds, so a missing competing phase is likelier than usual.", "A partly filled 5f shell has several states in r²SCAN, and a calculation can end in one that is up to 0.1 eV per atom above the lowest, with another gap and another ranking of the magnetic orders. In our tests, r²SCAN's volumes for metals with moments on americium ran from 4 to 15% too large. In our tests against measurement, r²SCAN bound trivalent americium too weakly, by about 0.8 eV for each Am atom, and tetravalent by 0.4. So it can make americium divalent where it really isn't.", "The moments on americium are the spins alone, without the orbital moment. In trivalent americium, the usual kind, the orbital moment cancels the spin, so americium may really have no moment.", "DFT can miss strong correlation in the 5f bands of americium, so the real states at the Fermi level may be quite different.", "Without a U, r²SCAN can turn an insulating oxide or halide with moments into a metal.", "r²SCAN can give a metal moments that are too large, or that the real one lacks, and can choose the wrong order."], "caution": "Some of these results are doubtful; see the notes after them.", "values": {"magnetic_order": "antiferromagnetic", "kind_of_order_is_decided_in_this_method": false, "net_moment_μB_per_formula_unit": 0.0, "site_moments_μB": {"Am": [5.96, -5.96]}, "with_spin_orbit": {"sizes_of_spin_moments_μB": {"Am": 5.73}}, "without_it_on_the_same_k_points": {"sizes_of_spin_moments_μB": {"Am": 5.95}}, "list_of_orders": [{"order": "the ground state's order (spins opposed in none of the Am–Am pairs at 6.83 Å and 2/3 at 6.88 Å)", "energy_meV_per_magnetic_atom": -1.5}, {"order": "parallel spins", "energy_meV_per_magnetic_atom": 0}, {"order": "spins opposed in all of the Am–Am pairs at 6.83 Å and 2/3 at 6.88 Å", "energy_meV_per_magnetic_atom": 1.3}, {"order": "spins opposed in all of the Am–Am pairs at 6.83 Å and none at 6.88 Å", "energy_meV_per_magnetic_atom": 3.0}]}, "structure": {"cell": {"a": 6.872, "b": 11.932, "c": 6.828, "beta": 109.45}, "sites": [["Ra", "2a", 0, 0, 0], ["Ra", "4g", 0, 0.3369, 0], ["Ra", "4h", 0, 0.1673, 0.5], ["Am", "2d", 0, 0.5, 0.5], ["O", "4i", 0.2761, 0, 0.7403], ["O", "8j", 0.2246, 0.351, 0.7281]], "relaxed_in": "r²SCAN", "starting_structure": "a guess, made by putting other elements into another crystal's structure, with its cell estimated from like compounds, by learned potentials and a fit to DFT's volumes"}, "ground_state": {"method": "r²SCAN", "program": "dft", "energy_above_hull_meV_per_atom": 41}, "notes_on_the_results": {"notes": ["By their coarse meshes of k-points, the list's energies can be several meV off.", "The magnetic order is undecided, since the lowest states are too close to rank with confidence. One of them has a net moment of 6.8 μB per formula unit, and the values are for another. Spins are parallel out to 6.83 Å, and opposed in 2/3 of the Am–Am pairs at 6.88 Å and in none at 7.91 Å. The spins form alternating (010) layers, 6.0 Å apart. With its spins parallel, the net moment is 6.79 μB per formula unit, which counts the spin outside the spheres too.", "This is the lowest state found from six collinear starts. The list's distances and energies, per Am, are from rougher runs with fewer k-points, on the structure relaxed from parallel spins. With the full k-points, and relaxed only where that promised a gain, this state lies 1.5 meV per Am below parallel spins. Relaxing this order promised next to no gain, so its structure is the one to which the parallel start relaxed.", "Spin–orbit coupling takes the ground state's density of states at the Fermi level from 0.42 to 0.59 per eV per atom. So large a change may come from a sharp peak, and is then unreliable."]}}